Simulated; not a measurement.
{"formula": "LaTe3", "space_group": "Cmcm", "property": "optical response and colour of a metal", "method": {"name": "r²SCAN+rVV10", "program": "dft", "known_error": "In our tests on 21 metals, its reflectance near 633 nm missed the measured one by 4 percentage points in the median, but by 19 to 28 in copper, TiN and AuAl₂, and in an earlier test by 38 in VN."}, "notes": ["The spectrum is that of independent particles, without local fields or spin–orbit coupling. The free electrons' damping isn't calculated, but taken as 0.1 eV. The transitions between bands are smeared by 0.1 eV, and their lifetimes, which would smooth peaks and dips, are left out.", "Local fields would change ε most for light polarised perpendicular to its layers. r²SCAN+rVV10 misplaces the f levels of La, so the transitions from or to them are unreliable.", "The lowest plasmon is taken as the first energy at which ε₁ rises through zero with an ε₂ under 2, or under 5 if that zero is sharp. The strongest peak of energy loss can lie far higher. Over 8 eV ε₁ often grazes zero, so the plasmon can be many eV wide, and another zero could have counted. Its energy hasn't been tested against measurement."], "structure": {"cell": {"a": 4.431, "b": 26.628, "c": 4.384}, "sites": [["La", "4c", 0, 0.1693, 0.25], ["Te", "4c", 0, 0.2956, 0.25], ["Te", "4c", 0, 0.5709, 0.25], ["Te", "4c", 0, 0.9295, 0.25]], "relaxed_in": "r²SCAN+rVV10", "starting_structure": "a calculated one from the Materials Project"}, "values": {"unscreened_plasma_energy_of_free_electrons_eV": 5.79, "least_unscreened_plasma_energy_over_polarisations_eV": 0.58, "polarisation_of_plasmon_and_onset": "along a", "lowest_plasmon_eV": 15.66, "interband_onset_eV": null, "reflectance_percent": {"450 nm": 27, "550 nm": 37, "633 nm": 63, "650 nm": 64}, "permittivity_at_633_nm": {"ε1": -2.0, "ε2": 2.5}, "dip_in_reflectance": {"wavelength_nm": 450, "reflectance_percent": 27}, "interband_ε2": {"0.5 eV": 33, "0.75 eV": 24, "1 eV": 8.4, "1.25 eV": 4.5, "1.5 eV": 2.9, "2 eV": 2.0, "3 eV": 5.8, "5 eV": 8.7}, "plasmonic_quality_−ε1/ε2_at_633_nm": 0.8, "colour_CIELAB": {"L*": 72, "a*": 14, "b*": 20, "C*": 25}, "sunlight_absorbed_by_an_opaque_piece_percent": 43, "daylight_through_a_10_nm_film_percent": 57, "width_of_hyperbolic_range_eV": 1.9, "absorption_of_a_small_sphere_in_water_um2_per_um3": {"400 to 700 nm": 26, "700 to 1350 nm": 1.9}, "mean_interband_ε2_from_800_to_2500_nm": 13}, "ground_state": {"method": "r²SCAN+rVV10", "program": "dft", "energy_above_hull_meV_per_atom": 0, "magnetic_order": "none"}, "notes_on_the_results": {"notes": ["A reflectance is a flat surface's at normal incidence, and the colour is that of its mirror reflection in daylight. They and ε are means over polarisations. The film is free-standing, and the sunlight is AM1.5G. The sphere is far smaller than the wavelength, and a value for a range is a mean over photon energy. The dip is the lowest clear local minimum from 390 to 750 nm, and its place is only rough.", "The crystal is so anisotropic that the film is calculated from the whole tensor of ε, and not from its mean. The film's value is the daylight that passes through flat grains which are much wider than the wavelength, averaged over all their orientations, for unpolarised light that falls face on. A single crystal 10 nm thick would pass 49 to 66%, depending on its orientation. A film whose grains are far smaller than its thickness would pass 57%, by Bruggeman's effective medium. We haven't tested either model of the grains against a measured film, and grains of a size between them can give a value outside both.", "The free electrons' plasma energy is 5.79 eV (7.1 along a, 0.6 along b and 7.0 along c). The plasmon is given for light polarised along a, where the crystal conducts best. That polarisation's ε₁ first rises through zero at 2.58 eV, but with an ε₂ of 4.6 that is too damped to count as a plasmon. With such a loss a zero counts only if its width is under a fifth of its energy, and this one's is 1.00 eV. The lowest zero that is sharp, or has little loss, is the plasmon at 15.66 eV.", "Up to 8 eV, the mean ε₂ of the transitions between bands has local peaks of 33 at 0.6 eV and 11 at 4.7 eV. For light polarised along a, the ε₂ of the transitions between bands is already over 1 at 0.3 eV, the lowest energy that is looked at, so no onset is given. A clear window, in which it stays under 1 just above the plasmon, is looked for only where the plasmon lies under 5 eV.", "At 633 nm, by axis, ε is −8.1 + 2.9i along a, 9.8 + 1.8i along b and −7.7 + 2.7i along c. Depending on the polarisation, it reflects 81% along a, 27% along b and 81% along c, a contrast of 54 points.", "Between 0.5 and 5 eV, a small sphere of it in water absorbs with its most prominent peak at 2.16 eV, where its cross-section for each volume is 57 μm² per μm³ and ε is −3.9 + 2.6i for the polarisation that absorbs most. The sphere's plasmon needs ε₁ near −3.5 and a small ε₂.", "From 0.3 eV, the lowest energy that is looked at, to 2.20 eV the crystal is hyperbolic: ε₁ is negative for one polarisation and positive for another, and in both larger in size than ε₂. The loss matters least at 1.44 eV, where ε is −24 + 5.7i along a, 8.8 + 1.3i along b and −23 + 5.9i along c. Its upper end is set by the negative ε₁, where ε is −2.8 + 3.0i along a."]}, "run_times": {"this_property": ["r²SCAN+rVV10 single point with independent-particle optics (8 atoms, 240 k-points, 94 empty bands): 34 min on 4 vCPUs (AMD EPYC)."]}}